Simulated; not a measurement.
{"formula": "MgMoO4", "space_group": "Cmcm", "property": "lattice thermal conductivity", "of": {"temperature_K": 300}, "method": {"name": "the phonons' Boltzmann equation with three-phonon, four-phonon and isotope scattering, and wave-like tunnelling between branches, on forces from r²SCAN", "program": "The DFT code, phono3py 4.13 and FourPhonon 1.3, with our own scripts for the force constants", "known_error": "In our test of r²SCAN near 300 K on 44 crystals that are bonded in three dimensions, it lay typically 13% above single crystals' measured values and 50% above polycrystals', and one in ten was off by a factor of 2."}, "notes": ["The crystal is taken as perfectly ordered, and any mixing of its elements on one kind of site, as in a solid solution, would usually lower the conductivity, and greatly if their masses differ widely.", "The conductivity is a mean over directions, for the perfect lattice as it is at 0 K, whether or not that survives to this temperature.", "The force constants were fitted to the forces in 118 randomly displaced supercells, with Born charges found by perturbation theory with r²SCAN.", "The strongest bonds set the cubic forces' share, which says little of a loosely held atom.", "The carriers' medians are weighted by the heat that each mode carries, and that of the free path needn't be the product of the other two. These medians follow whichever modes still carry the heat, so more scattering can raise them.", "Branches are counted from the lowest at each wavevector.", "The phonons' mesh has 810 wavevectors, and a listed mode's share of the heat is that of all its equivalent wavevectors together. The modes nearest Γ also stand for the longer waves that the mesh misses, so their shares, and those of the lowest frequencies, depend on the mesh.", "Tunnelling between branches is in the conductivity, and is left out of the shares of the heat and of the medians.", "The grains' walls are taken to scatter every phonon. The values by axis within one grain have the bulk crystal's tunnelling.", "An element's sites are numbered in the order in which the structure lists them.", "Wavevectors q are in the reciprocal axes of the conventional cell.", "The remaining notes are on the crystal's structure and ground state.", "In a wide-gap oxide of Ti, V, Nb, Ta, Mo or W, the gap in r²SCAN is typically 0 to 15% below the measured edge of absorption, by our tests."], "caution": "The crystal's structure or ground state is in some doubt; see the notes after the results.", "values": {"conductivity_W_per_m_K": 7.9, "conductivity_by_axis_W_per_m_K": {"a": 9.7, "b": 7.2, "c": 6.6}, "isotopically_pure_conductivity_W_per_m_K": 8.1, "conductivity_in_100_nm_grains_W_per_m_K": 5.7, "conductivity_by_axis_within_one_100_nm_grain_W_per_m_K": {"a": 6.9, "b": 5.1, "c": 5.1}, "frequency_below_which_heat_is_carried_in_100_nm_grains_cm-1": {"50%": 100, "90%": 280}, "percent_of_heat_by_the_lowest_three_branches_in_100_nm_grains": 55, "lattice_thermal_diffusivity_mm2_per_s": 3.4, "isochoric_heat_capacity_MJ_per_m3_K": 2.31, "heat_carriers": {"median_free_path_nm": 23, "median_speed_km_per_s": 3.0, "median_lifetime_ps": 7.9, "percent_of_heat_capacity_that_carries_half_the_heat": 2.2}, "frequency_below_which_heat_is_carried_cm-1": {"50%": 83, "90%": 242}, "percent_of_heat_by_frequency_cm-1": {"0 to 50": 26, "50 to 100": 36, "100 to 150": 16, "150 to 200": 7, "200 to 250": 6, "250 to 300": 3, "300 to 350": 2, "over 350": 4}, "percent_of_heat_by_branch": {"1": 23, "2": 21, "3": 21, "4": 5, "5": 4, "6": 4, "7 to 36": 22}, "modes_that_carry_the_most_heat": [{"branch": 3, "at": "q = (1/9, 0, 0)", "equivalent_wavevectors": 2, "frequency_cm-1": 45, "speed_km_per_s": 6.8, "lifetime_ps": 36, "percent_of_heat": 2.5}, {"branch": 3, "at": "q = (1/9, 1/5, 0)", "equivalent_wavevectors": 4, "frequency_cm-1": 58, "speed_km_per_s": 5.9, "lifetime_ps": 20, "percent_of_heat": 2.0}, {"branch": 2, "at": "q = (1/9, 0, 1/9)", "equivalent_wavevectors": 4, "frequency_cm-1": 29, "speed_km_per_s": 3.3, "lifetime_ps": 66, "percent_of_heat": 1.8}, {"branch": 3, "at": "q = (0, 1/5, 0)", "equivalent_wavevectors": 2, "frequency_cm-1": 40, "speed_km_per_s": 5.1, "lifetime_ps": 36, "percent_of_heat": 1.8}, {"branch": 2, "at": "q = (1/9, 1/5, 1/9)", "equivalent_wavevectors": 8, "frequency_cm-1": 41, "speed_km_per_s": 3.5, "lifetime_ps": 29, "percent_of_heat": 1.8}, {"branch": 3, "at": "q = (1/9, 1/5, 1/9)", "equivalent_wavevectors": 8, "frequency_cm-1": 65, "speed_km_per_s": 5.4, "lifetime_ps": 11, "percent_of_heat": 1.6}, {"branch": 1, "at": "q = (1/9, 0, 0)", "equivalent_wavevectors": 2, "frequency_cm-1": 20, "speed_km_per_s": 3.1, "lifetime_ps": 98, "percent_of_heat": 1.4}, {"branch": 3, "at": "q = (1/9, 0, 1/9)", "equivalent_wavevectors": 4, "frequency_cm-1": 52, "speed_km_per_s": 6.1, "lifetime_ps": 14, "percent_of_heat": 1.3}], "heat_capacity_weighted_anharmonic_linewidth_percent_of_frequency": 1.7, "cubic_forces_at_classical_thermal_displacements_percent_of_harmonic": 14, "four_phonon_percent_of_heat_carrying_phonons_scattering": 6, "tunnelling_percent_of_conductivity": 4}, "structure": {"cell": {"a": 5.738, "b": 8.616, "c": 6.351}, "sites": [["Mg", "4a", 0, 0, 0], ["Mo", "4c", 0, 0.3562, 0.25], ["O", "8f", 0, 0.2376, 0.0296], ["O", "8g", 0.2421, 0.9763, 0.25]], "relaxed_in": "r²SCAN", "starting_structure": "a calculated one from the Open Quantum Materials Database"}, "ground_state": {"method": "r²SCAN", "program": "dft", "energy_above_hull_meV_per_atom": 8, "magnetic_order": "none"}, "notes_on_the_results": {"notes": ["The conductivity would be 7% higher without four-phonon scattering, and unchanged in the relaxation-time approximation.", "Our own correction for the longest sound waves, which phono3py's mesh samples poorly, gives 10% of the conductivity.", "Tunnelling isn't calculated again for the mean values without four-phonon scattering, with one isotope of each element and in grains, but is held at 0.33 W/(m K).", "By the fitted force constants, the lowest optical mode at Γ is 113 cm⁻¹, moving the atoms mostly along c, with 60% of its kinetic energy on Mo and 40% on O (38% on O1); and the lowest mode of the waves that double the cell, at q = (1/2, 1/2, 0), is 82 cm⁻¹, moving the atoms mostly along b, with 53% of its kinetic energy on Mo, 33% on O (19% on O1 and 14% on O2) and 14% on Mg.", "A separate calculation of its harmonic spectrum, by frozen waves, found no imaginary mode at its own wavevectors.", "The remaining notes are on the crystal's structure and ground state.", "The crystal lies 8 meV per atom above another structure of this formula, a measured one (COD 2300504) in space group C2/m."]}, "run_times": {"this_property": ["Drawing of randomly displaced supercells: 2 s on 4 vCPUs (Intel Xeon).", "r²SCAN single point, 78 runs: from 10 s (36 atoms, 6 k-points) to 32 s (48 atoms, 2×2×2 k-mesh) on 4 vCPUs (AMD EPYC), summing to 26 min.", "r²SCAN single point, 44 runs: from 7 s (60 atoms, 6 k-points) to 16 s (48 atoms, 12 k-points) on 16 vCPUs (AMD EPYC), summing to 7.8 min.", "r²SCAN DFPT permittivity and Born charges with their ground state (12 atoms, 60 k-points, further k-points of its own for the field's response): 10 s on 16 vCPUs (AMD EPYC).", "phono3py and FourPhonon, phonon Boltzmann transport with three-phonon scattering and randomly sampled four-phonon processes, after a fit of force constants to given forces (12 atoms, 810 three-phonon q-points): 4.6 min on 16 vCPUs (AMD EPYC).", "Together these used 5.1 vCPU-hours."]}}